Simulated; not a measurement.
{"formula": "Ba2LaMoO6", "space_group": "C2/m", "property": "surface energy and band edges", "of": {"face": "(0 0 1)", "terminations": ["half a plane of O, with Ba at 0.25 Å beneath it as cut", "half a plane of O, with La at 1.07 Å beneath it as cut"]}, "method": {"name": "r²SCAN+U (U = 2.7 eV on Mo) on a slab", "program": "dft"}, "notes": ["The cut leaves half of one plane on each side, and a face that ends in a whole plane can have very different values.", "The slab's two sides differ, so its energy and stress are their means, and any pair of numbers is in the order of the terminations.", "With a U, the d or f electrons at a face may have several states, and no other was sought.", "The slab is bare and stoichiometric. A learned potential (PET-OMat) chose its cut.", "The remaining notes are on the crystal's structure and ground state.", "The gap in r²SCAN+U may be too narrow, but a U on Mo or W can also open a gap in a crystal that is really a metal.", "r²SCAN+U can choose the wrong magnetic order, or give one to a crystal that really has none.", "A U can give moments to a compound with one d electron that really has none, as it does the metal SrVO₃, and VO₂, whose ions really pair."], "caution": "Some of these results are doubtful; see the notes after them.", "structure": {"cell": {"a": 10.435, "b": 6.107, "c": 6.168, "beta": 125.54}, "sites": [["Ba", "4i", 0.2471, 0, 0.7376], ["La", "2a", 0, 0, 0], ["Mo", "2d", 0, 0.5, 0.5], ["O", "4i", 0.2807, 0, 0.2126], ["O", "8j", 0.0385, 0.2666, 0.3105]], "relaxed_in": "r²SCAN+U (U = 2.7 eV on Mo)", "starting_structure": "a calculated one, made by putting other elements into a structure from the Materials Project or the Crystallography Open Database and relaxing it with the learned potential PET-OMat", "slab": {"atoms": 80, "thickness_A": 20.1, "surface_cell": {"a": 6.05, "b": 10.54, "gamma": 89.3}}}, "values": {"mean_surface_energy_J_per_m2": null, "ionisation_energy_eV": null, "electron_affinity_eV": null}, "ground_state": {"method": "r²SCAN+U", "program": "dft", "energy_above_hull_meV_per_atom": 16, "magnetic_order": "antiferromagnetic"}, "notes_on_the_results": {"notes": ["As cut, the slab has an electric field inside, from a polar cut or from charge that passes between its sides, and it wasn't relaxed. Another termination of this face needn't have one. Such a field tilts a slab's levels, and makes its energy depend on its thickness. So its figures are unreliable, and none is given as a value.", "The cut breaks 20.4 Ba–O (2.74 to 3.36 Å), 7.8 La–O (2.36 to 2.42 Å) and 1.6 Mo–O (1.91 Å) bonds per nm², besides 1.6 Ba–O (3.45 Å) contacts, for the two new faces together."], "on_the_method": {"known_error": "None applies, since it gives no value."}}, "run_times": {"this_property": ["The learned potential PET-OMat, first guess at the structure, which DFT may not use (20 atoms): 9 s on 4 vCPUs (Intel Xeon).", "The learned potential PET-OMat, screening and relaxations of candidate slabs, 3 runs (at most 96 atoms): from 1.9 min (1 face) to 10 min (12 faces) on 16 vCPUs (AMD EPYC), summing to 14 min.", "r²SCAN+U relaxation in a fixed cell, 10 runs (spin-polarised): from 36 s (20 atoms, 48 k-points, 6 steps) to 5.3 min (60 atoms, 9 k-points, cell with vacuum, 10 steps) on 16 vCPUs, summing to 20 min.", "r²SCAN+U single point, 17 runs (spin-polarised): from 6 s (20 atoms, 48 k-points) to 14 min (80 atoms, 8 k-points, cell with vacuum) on 16 vCPUs, summing to 33 min.", "r²SCAN+U single point (80 atoms, 54 k-points, spin-polarised, cell with vacuum): 37 min on 32 vCPUs (Intel Xeon).", "r²SCAN+U single point with band energies, 4 runs (spin-polarised): from 9 s (20 atoms, 24 k-points, bands at 1 k-point) to 11 min (60 atoms, 25 k-points, bands at 20 k-points, cell with vacuum) on 16 vCPUs, summing to 20 min.", "HSE06 single point with band energies, 2 runs (20 atoms, 24 k-points, bands at 4 k-points, spin-polarised): 29 s to 2.5 min each on 16 vCPUs.", "PBEsol+U single point, 2 runs (20 atoms, 8 k-points, spin-polarised): 12 s each on 4 vCPUs (AMD EPYC).", "PBEsol+U search for the lowest filling of the orbitals (20 atoms, 8 k-points, spin-polarised, light settings): 97 s on 4 vCPUs (AMD EPYC).", "HSE06 single point, 2 runs (40 atoms, spin-polarised, cell with vacuum): 22 min (4 k-points) and 30 min (9 k-points) on 16 vCPUs (AMD EPYC).", "r²SCAN+U single point, with its SCF unconverged (80 atoms, 8 k-points, spin-polarised, cell with vacuum): 27 min on 16 vCPUs (AMD EPYC).", "r²SCAN+U single point, unfinished (80 atoms, 8 k-points, spin-polarised, cell with vacuum): 5.0 h on 32 vCPUs (Intel Xeon).", "HSE06 single point, unfinished (60 atoms, 6 k-points, spin-polarised, cell with vacuum): 10 h on 16 vCPUs (AMD EPYC).", "HSE06 single point, with its SCF unconverged (40 atoms, 9 k-points, spin-polarised, cell with vacuum): 9.3 min on 16 vCPUs (Intel Xeon).", "Together these used 387 vCPU-hours.", "These runs were for 5 cuts of its faces together."]}}